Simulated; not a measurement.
{"property": "formation energy and charge levels of a defect in a 2D semiconductor or insulator", "host": "monolayer GaTe (GaSe type)", "formula": "GaTe", "defect": "an adatom of Ni", "symbol": "Ni_ad", "series": ["Adatoms on monolayer GaTe, with what is put in changing", "Monolayers with Ni as an adatom, with the host changing"], "method": "Plane-wave PAW DFT in our DFT code, on a free-standing monolayer that repeats only in its plane, with no symmetry and no vibrations. r²SCAN+rVV10 made 96 rough relaxations in a cell of 36 sites at one k-point, from different sites, remade bonds, random moves and net spins, and from the lowest neutral shapes among 120 relaxations in the learned potential PET-MAD and in another. r²SCAN+rVV10 relaxed the lowest few at each charge in the main cell of 144 sites at Γ, and HSE06, which has no dispersion here, relaxed the lowest few of those, and each charge's shape at the next. r²SCAN+rVV10 also tried HSE06's lowest. rev-vdW-DF2 relaxed only r²SCAN+rVV10's lowest, or failing that HSE06's. Each of these three functionals has its own lattice, which is held. Forces were brought under 0.025 eV/Å. The charges from −2 to +2 were tried. The screened hybrid is a single point on HSE06's structure. It is r²SCAN with a share of exact exchange that follows the sheet's calculated screening, from 11% at short range to 100% at long range. Spin–orbit coupling is only in the values that name it, which are single points with any moment along the normal. Each listed charge's lowest state in the main cell was tested by our DFT code's search for lower electronic states. A charged cell is corrected to a lone defect by our own form of the dielectric-slab correction (after Komsa and others, Phys. Rev. X 4, 031044), with r²SCAN+rVV10's static polarisabilities and the far atoms' potentials.", "lab_check_and_known_error": "This kind missed its lab check for levels, sites and ionisation energies, and passed it for the type of doping. The levels were measured by tunnelling in Mo and W dichalcogenides on substrates, while these sheets are free, and are themselves uncertain by 0.1 to 0.35 eV. With spin–orbit shifts added, HSE06's one-electron levels missed 21 measured depths by 0.30 eV on average (14% of the gap, against a mark of 10%), mostly by being shallower, and ordered 87% of clearly different pairs rightly. Its charge transition levels missed 12 by 0.29 eV (15%), the screened hybrid's by 0.27 (14%), and both ordered only 55% rightly. HSE06 had the measured type of doping in 24 of 26 cases, and the site, shape or spin in 10 of 14, some of them measured on thicker crystals, and two hosts' ionisation energies missed by 3% on average. Before doubtful measurements were set aside those were 25 of 29, 10 of 15 and, for three hosts, 6%. No formation energy was checked against a measurement. In r²SCAN+rVV10, and mostly in Mo and W dichalcogenides, a cell about twice as large moved formation energies and levels by 0.02 eV on average (under 1% of the mean energy or gap), though a shallow carrier's can move by 0.2. In that functional VASP repeated 49 formation energies to 0.02 eV on average (0.7% of their mean size), and 99 levels to under 0.01 eV (0.3% of the gap). In 59 cases from across this kind, a search with three times the starts found an HSE06 state that was over 0.1 eV lower (4% of a typical gap) at 10 of 195 charges, by up to 0.85 eV, though at none in a Mo or W dichalcogenide.", "definitions": "A defect counts as named while its guests stay near their sites and no other atom leaves its own by most of a bond. Other defects of the same atoms, such as swaps, weren't searched in full. Charge transition levels are thermodynamic, between the lowest shapes and spins found at each charge, and include the weakly screened energy of charging a sheet in vacuum. Of the band gaps, only the screened hybrid's and G₀W₀'s have that energy too, so a level just beyond another method's edge (a negative depth) can be inside a free sheet's gap. The screened hybrid's depths can be a few tenths of an eV too large, as its gap is mostly wider than G₀W₀'s and lacks spin–orbit coupling. A substrate or a dielectric would narrow the gap, and make donors and acceptors shallower. A carrier spreads over the cell if its mean weight on the outer half of the atoms is over 60% of that on all. A charge that is only such a carrier isn't counted, and a method that doesn't hold a charge has no value for its levels. A defect that is positive at mid-gap acts as a donor, and one that is negative as an acceptor, while a neutral one may still be a deep trap. There two charges are given where a level lies within 0.1 eV, and a neutral defect's spread carrier counts as given up. The screening length is 2π times the in-plane polarisability. One-electron levels are Kohn–Sham eigenvalues above that method's valence band, aligned by the far atoms with no charge correction. They're among the ten bands on either side of the last filled one, less those that spread over the cell. Without spin or spin–orbit coupling each holds two electrons. HSE06's solid reservoirs have r²SCAN+rVV10's cells, which are scaled to its own minimum unless they hold layers, chains or molecules. In a limit that is rich in one of the host's elements, the monolayer sets the other's, and no further compound is considered. A method in which the monolayer is unstable against its elements has no such limits. Heights count from the bent sheet, and nearest atoms are in Å from the defect's middle, with z along the normal. Moments are Hirshfeld's. A small v is a vacancy.", "notes": ["The functionals differ over magnetic metals, and HSE06 suits them least, so formation energies from metallic Ni are less sure, though the levels don't rest on that. In HSE06, r²SCAN+rVV10 and rev-vdW-DF2 that metal has 0.9, 0.7 and 0.6 μB, and a cohesion of 3.4, 4.8 and 4.9 eV an atom.", "In HSE06 and r²SCAN+rVV10 neutral Ni_ad is metastable, since the same atoms are lower as another defect, which is described at the end. No barrier between them was calculated, and no other neutral value is of that form.", "At the charge +2, HSE06 didn't hold a further hole at the defect.", "At the charge -2 the atoms ended in HSE06 as another defect than when neutral, or didn't settle, so the levels and the stable charges leave it out."], "host_values": {"lattice_constants_Å": {"HSE06": [4.091], "r²SCAN+rVV10": [4.064], "rev-vdW-DF2": [4.107]}, "bonds_in_HSE06_Å": {"Ga–Ga": [2.45], "Ga–Te": [2.67]}, "band_gap_eV": {"HSE06": 2.17, "screened hybrid": 2.83, "r²SCAN+rVV10": 1.85, "rev-vdW-DF2": 1.45, "r²SCAN+rVV10 with spin–orbit coupling": 1.71, "G₀W₀ from r²SCAN, on HSE06's structure": 2.87}, "valence_band_from_the_vacuum_eV": {"HSE06": -5.73, "screened hybrid": -6.09, "r²SCAN+rVV10": -5.54, "rev-vdW-DF2": -5.5, "r²SCAN+rVV10 with spin–orbit coupling": -5.41}, "static_screening_length_in_r²SCAN+rVV10_Å": 44.5, "carriers_trapped_by_the_perfect_sheet": {"about": "In the same cells and methods, the sheet with no defect was searched for a pair of holes or of electrons that traps itself, from joined atoms and broken bonds, and in HSE06 for a single carrier, from a few distortions. A positive depth means that they are lower trapped than in the band, and a negative one that the state is metastable. No barrier to trapping was calculated, and none of this was checked against a measurement.", "states": [{"carriers": "a hole", "structure_in_HSE06": "No bond is made or broken. The largest moment is 0.07 μB, on Te.", "transition": "(+1/0)", "above_the_valence_band_eV": {"HSE06": -0.29, "screened hybrid": 0.07}}]}, "formation_energy_eV_per_formula_unit": {"HSE06": -0.93, "r²SCAN+rVV10": -0.72, "rev-vdW-DF2": -0.58}}, "formation_energy_when_neutral_eV": {"caution": "Some of these results are doubtful; see the notes after them.", "from fcc Ni": {"HSE06": 1.51, "r²SCAN+rVV10": 1.88, "rev-vdW-DF2": 1.61}, "notes_on_the_results": {"caution": ["At the charge 0 the same atoms were 0.5 eV lower as another defect, in HSE06, which isn't counted."]}}, "energy_released_as_the_free_neutral_atom_joins_the_sheet_eV": {"HSE06": 1.86, "r²SCAN+rVV10": 2.97, "rev-vdW-DF2": 3.27}, "charge_with_the_Fermi_level_at_mid_gap": {"HSE06": "0", "screened hybrid": "0", "r²SCAN+rVV10": "0", "rev-vdW-DF2": "0"}, "charges_stable_within_the_gap": {"HSE06": [1, 0], "screened hybrid": [1, 0, -1]}, "charge_transition_levels": [{"transition": "(+1/0)", "caution": "Some of these results are doubtful; see the notes after them.", "from_the_vacuum_eV": {"HSE06": -4.92, "screened hybrid": -5.22, "r²SCAN+rVV10": -5.42, "rev-vdW-DF2": -5.57, "r²SCAN+rVV10 with spin–orbit coupling": -5.39}, "above_the_valence_band_eV": {"HSE06": 0.81, "screened hybrid": 0.87, "r²SCAN+rVV10": 0.12, "rev-vdW-DF2": -0.07, "r²SCAN+rVV10 with spin–orbit coupling": 0.02}, "below_the_conduction_band_eV": {"HSE06": 1.36, "screened hybrid": 1.97, "r²SCAN+rVV10": 1.73, "rev-vdW-DF2": 1.53, "r²SCAN+rVV10 with spin–orbit coupling": 1.7}, "notes_on_the_results": {"caution": ["At the charge 0 the same atoms were 0.5 eV lower as another defect, in HSE06, which isn't counted."]}}, {"transition": "(0/-1)", "caution": "Some of these results are doubtful; see the notes after them.", "from_the_vacuum_eV": {"HSE06": -3.43, "screened hybrid": -3.43, "r²SCAN+rVV10": -3.52, "rev-vdW-DF2": -3.87, "r²SCAN+rVV10 with spin–orbit coupling": -3.53}, "above_the_valence_band_eV": {"HSE06": 2.3, "screened hybrid": 2.66, "r²SCAN+rVV10": 2.01, "rev-vdW-DF2": 1.63, "r²SCAN+rVV10 with spin–orbit coupling": 1.88}, "below_the_conduction_band_eV": {"HSE06": -0.13, "screened hybrid": 0.17, "r²SCAN+rVV10": -0.17, "rev-vdW-DF2": -0.18, "r²SCAN+rVV10 with spin–orbit coupling": -0.17}, "notes_on_the_results": {"caution": ["At the charge 0 the same atoms were 0.5 eV lower as another defect, in HSE06, which isn't counted. At the charge -1 the same atoms were 1.0 eV lower as another defect, in HSE06, which isn't counted."]}}], "agreement_of_the_methods": "HSE06, r²SCAN+rVV10 and rev-vdW-DF2 agree on the sign of the formation energy from the elements, and span 0.37 eV, or 20% of the largest. HSE06, screened hybrid, r²SCAN+rVV10 and rev-vdW-DF2 agree on its charge at mid-gap. From the vacuum, the 4 functionals' (+1/0) levels span 0.65 eV, or 30% of HSE06's gap. From the vacuum, the 4 functionals' (0/-1) levels span 0.44 eV, or 20% of HSE06's gap.", "states": [{"charge": 1, "method": "HSE06", "net_spin_μB": 1, "structure": "One Ni lies 0.96 Å beyond the sheet's outer plane of atoms, in line with a site of Ga along the normal, with 1 Ga at 2.42 Å and 3 Te at 2.58 (×2) and 2.60 Å.", "largest_moments_μB": ["Ni 0.95"], "Bader_charges_e": ["Ni +0.30"], "one_electron_levels_in_the_gap_eV": {"HSE06": ["2.05: up, empty, 53% on Te, 40% on Ga, 8% on Ni", "2.07: down, empty, 54% on Te, 40% on Ga, 6% on Ni"], "r²SCAN+rVV10 with spin–orbit coupling": ["0.39: empty", "1.55: empty", "1.59: empty"]}, "charge_correction_eV": 0.68, "nearest_atoms": ["Ni 0.00 0.00 3.37", "Ga 0.00 0.00 0.95", "Te 0.06 2.39 2.39", "Te -2.03 -1.25 2.39", "Te 2.08 -1.20 2.40"]}, {"charge": 0, "method": "HSE06", "net_spin_μB": 0, "structure": "One Ni lies 0.54 Å beyond the sheet's outer plane of atoms, in line with a site of Ga along the normal, with 1 Ga at 2.14 Å and 3 Te at 2.48 Å.", "Bader_charges_e": ["Ni -0.12"], "one_electron_levels_in_the_gap_eV": {"HSE06": ["0.10 (×2): filled, 43% on Te, 37% on Ni, 20% on Ga"], "r²SCAN+rVV10 with spin–orbit coupling": ["0.23 (×2): filled", "0.30 (×2): filled", "1.65 (×2): empty"]}, "nearest_atoms": ["Ni 0.00 0.00 2.99", "Ga 0.01 -0.01 0.85", "Te 0.00 2.44 2.58", "Te -2.11 -1.23 2.59", "Te 2.12 -1.23 2.60"], "next_states_found": [{"higher_by_eV": {"HSE06": 0.38}, "net_spin_μB": 2, "structure": "One Ga lies 0.54 Å inwards and 1.36 Å sideways from a site of Ga, with 1 Ni at 2.42 Å, 1 Ga at 2.49 Å and 2 Te at 2.96 Å. From it, that site's other neighbours are 1 Te at 4.37 Å. One Ni lies 1.44 Å outwards from a site of Ga, with 1 Ga at 2.42 Å and 3 Te at 2.52 and 2.55 (×2) Å."}, {"higher_by_eV": {"HSE06": 0.61}, "net_spin_μB": 2, "structure": "One Ni lies 0.51 Å beyond the sheet's outer plane of atoms, with 1 Ga at 2.28 Å and 3 Te at 2.54 (×2) and 2.61 Å. Of the host's atoms, these have drawn apart: Ga–Te from 2.67 to 3.15 Å, Ga–Te from 2.67 to 3.34 Å and Ga–Te from 2.67 to 3.37 Å."}]}, {"charge": -1, "method": "HSE06", "net_spin_μB": 1, "structure": "One Ni lies 0.38 Å beyond the sheet's outer plane of atoms, in line with a site of Ga along the normal, with 1 Ga at 2.20 Å and 3 Te at 2.50 and 2.53 (×2) Å. Of the host's atoms, these have drawn apart: Ga–Te from 2.67 to 3.23 Å (×2) and Ga–Te from 2.67 to 3.51 Å. The sheet bends by 0.1 Å across the cell.", "largest_moments_μB": ["Ni 0.60", "Ga 0.07", "Ga 0.06", "Te 0.06", "Te 0.06"], "Bader_charges_e": ["Ni -0.03"], "one_electron_levels_in_the_gap_eV": {"HSE06": ["0.00: up, filled, 63% on Te, 36% on Ga", "0.07: up, filled, 54% on Te, 24% on Ni, 22% on Ga", "0.18: up, filled, 50% on Te, 32% on Ni, 18% on Ga", "1.41: up, filled, 46% on Ga, 43% on Te, 11% on Ni", "0.01: down, filled, 62% on Te, 35% on Ga", "0.12: down, filled, 36% on Ni, 34% on Te, 31% on Ga", "0.31: down, filled, 41% on Ni, 38% on Te, 20% on Ga", "0.42: down, filled, 46% on Ni, 38% on Te, 16% on Ga"], "r²SCAN+rVV10 with spin–orbit coupling": ["0.34: filled", "0.43: filled", "0.48: filled", "0.55: filled", "1.42: filled", "1.66: empty"]}, "charge_correction_eV": 0.66, "nearest_atoms": ["Ni 0.00 0.00 2.81", "Ga 0.00 -0.01 0.61", "Te -0.01 2.48 3.09", "Te 2.08 -1.43 2.63", "Te -2.09 -1.42 2.62", "Ga 1.90 3.28 1.44", "Ga -1.91 3.28 1.44"], "next_states_found": [{"higher_by_eV": {"HSE06": 0.03}, "net_spin_μB": 1, "structure": "One Ni lies 0.37 Å beyond the sheet's outer plane of atoms, in line with a site of Ga along the normal, with 1 Ga at 2.17 Å and 3 Te at 2.50 Å. Of the host's atoms, these have drawn apart: Ga–Te from 2.67 to 3.31 Å (×3)."}]}], "lowest_neutral_shapes_of_the_search": [{"method": "r²SCAN+rVV10, roughly, in the small cell", "above_the_lowest_eV": 0.0, "net_spin_μB": 0, "structure": "One Ni lies 0.45 Å beyond the sheet's outer plane of atoms, in line with a site of Ga along the normal, with 1 Ga at 2.13 Å and 3 Te at 2.42 and 2.47 (×2) Å. Of the host's atoms, these have drawn apart: Ga–Te from 2.66 to 3.20 Å."}, {"method": "r²SCAN+rVV10, roughly, in the small cell", "above_the_lowest_eV": 0.72, "net_spin_μB": 2, "structure": "One Ga lies 0.56 Å inwards and 1.24 Å sideways from a site of Ga, with 1 Ni at 2.31 Å, 1 Ga at 2.45 Å and 2 Te at 3.02 and 3.04 Å. From it, that site's other neighbours are 1 Te at 4.16 Å. One Ni lies 1.41 Å outwards and 0.08 Å sideways from a site of Ga, with 1 Ga at 2.31 Å and 3 Te at 2.48 (×2) and 2.49 Å."}, {"method": "r²SCAN+rVV10, roughly, in the small cell", "above_the_lowest_eV": 2.2, "net_spin_μB": 0, "structure": "One Ni lies 2.10 Å beyond the sheet's outer plane of atoms, in line with a site of Te along the normal, with 1 Te at 2.24 Å."}], "the_same_neutral_atoms_as_another_defect": {"lower_by_eV": {"HSE06": 0.46, "r²SCAN+rVV10": 0.59}, "method": "HSE06", "net_spin_μB": 0, "structure": "One Ni lies 1.88 Å from the sheet's middle plane, in a hollow, with 3 Ga at 2.44 Å and 3 Te at 2.55 Å."}, "run_times": ["r²SCAN+rVV10 single point in our DFT code (36 atoms): 15 s on 4 vCPUs (AMD EPYC).", "r²SCAN+rVV10 rough relaxations of the search, up to eight in turn, in our DFT code, 19 runs (37 atoms): 50 to 4,018 s each on 4 vCPUs (AMD EPYC 9755).", "relaxations with a learned potential, and not DFT (37 atoms): 7 s on one shared H100.", "relaxations with the learned potential PET-MAD, and not DFT (37 atoms): 103 s on 16 vCPUs (AMD EPYC).", "r²SCAN+rVV10 single point in our DFT code, 6 runs (144 to 145 atoms): 76 to 395 s each on 16 vCPUs (AMD EPYC, AMD EPYC 9755, Intel Xeon 6975P-C, Intel Xeon Platinum 8488C).", "r²SCAN+rVV10 relaxation in our DFT code, in which at least one calculation stopped for want of memory, 4 runs (145 atoms): 760 to 1,230 s each on 16 vCPUs (AMD EPYC 9755).", "r²SCAN+rVV10 relaxation in our DFT code, 4 runs (145 atoms): 26 to 36 s each on one H100.", "r²SCAN+rVV10 relaxation in our DFT code, 6 runs (145 atoms): 257 to 1,223 s each on 16 vCPUs (AMD EPYC 9755, Intel Xeon 6975P-C, Intel Xeon Platinum 8488C).", "HSE06 single point in our DFT code (144 atoms): 19 s on one H200.", "HSE06 relaxation in our DFT code, 19 runs (145 atoms): 18 to 163 s each on one H100.", "r²SCAN+rVV10 search for a lower electronic state in our DFT code, in which at least one calculation stopped for want of memory, 4 runs (145 atoms): 471 to 1,289 s each on 16 vCPUs (AMD EPYC 9755, Intel Xeon 6975P-C, Intel Xeon Platinum 8488C).", "r²SCAN+rVV10 search for a lower electronic state in our DFT code, 4 runs (145 atoms): 23 to 36 s each on one H100.", "HSE06 search for a lower electronic state in our DFT code, 6 runs (145 atoms): 80 to 129 s each on one H100.", "screened hybrid single point in our DFT code (144 atoms): 62 s on one H200.", "screened hybrid single point with a search for a lower electronic state in our DFT code, 4 runs (145 atoms): 94 to 313 s each on one H100.", "rev-vdW-DF2 single point in our DFT code (144 atoms): 58 s on 16 vCPUs (AMD EPYC).", "rev-vdW-DF2 relaxation with a search for a lower electronic state in our DFT code, 4 runs (145 atoms): 256 to 726 s each on 16 vCPUs (AMD EPYC 9755, Intel Xeon Platinum 8488C).", "r²SCAN+rVV10 spin–orbit single point in our DFT code (144 atoms): 23 s on one H200.", "r²SCAN+rVV10 spin–orbit single point with a search for a lower electronic state in our DFT code, 4 runs (145 atoms): 31 to 77 s each on one H100.", "r²SCAN+rVV10 search for a lower electronic state in our DFT code (145 atoms): 1,138 s on 16 vCPUs (AMD EPYC 9755)."]}